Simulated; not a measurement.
{"film": "amorphous In–Ga–Zn oxide (In:Ga:Zn = 2:2:1)", "defect": "one added H", "method": "Plane-wave PAW DFT in VASP 6.6.1, with the potentials In_d, Ga_d_GW, Zn, O and H, at 450 eV, in a periodic amorphous cell of about 72 metal atoms, made self-consistent at the one k-point (¼, ¼, ¼). Each run begins with a rough one in PBEsol, which in a charged cell gives a BRMIX warning, as it starts from neutral atoms. Every run is a single point at a structure that r²SCAN relaxed in our DFT code, in a cell that a learned potential had quenched. A defect's structure is a minimum from a search about one site. It needn't be the lowest there, nor its charge the stable one. The cell has one defect for about 100 O, and a uniform background cancels any charge. Its O are matched to the perfect film's by the least movement, which also names any vacant site, and a distance from the defect is from the nearest of that site and its H. r²SCAN and LAK are meta-GGAs, and HSE06 is a screened hybrid. A quadrupole coupling, as NMR sees it, is C_Q = eQV_zz/h, where V_zz is the largest principal value in size of the electric field gradient at the nucleus, with the atoms at rest and no spin. η is that tensor's asymmetry, from 0 to 1, and near 1 the sign of C_Q means little. Q is 2.85783 for ²H, −25.58 for ¹⁷O, 772 for ¹¹⁵In, 107 for ⁷¹Ga and 122 for ⁶⁷Zn, in mb (Pyykkö, Mol. Phys. 116, 1328, 2018), the last good to 8%. The cores are frozen, so their polarisation is left out. The atoms described are any H, any hydroxyl's O, the nearest metal to any H on metal and, where electrons are trapped, the nearby metal or pair of metals whose spheres gain most s electrons in r²SCAN. Beside an H, those must also match the metals that hold the electrons in our DFT code. If that leaves no O or no metal, the most changed one is added, which is that within 4 Å whose 1s level the defect moves most, up or down. In, Ga and Zn count as bonded to O within 2.65, 2.35 and 2.5 Å, and to H within 2.45, 2.2 and 2.25, and H to O within 1.3.", "film's_making": "The film is modelled by 8 cubic, periodic and stoichiometric cells of 168 atoms, with no surface and no hydrogen of their own. A learned potential cooled each from a melt, at 10 K/ps from 1,900 to 700 K, at no pressure. r²SCAN relaxed the cells to zero pressure, though a cube keeps a shear stress of about 1 GPa, and aged them: it put a vacancy (neutral, and +2) or a proton at each O, or a hydride beside each metal atom, relaxed, undid that and relaxed again, and kept any form that was over 0.04 eV lower with no O–O or metal–metal bond. A wider search can still find lower ones. A sputtered or ALD film isn't made so, and its structure may differ.", "known_errors": "Against PySCF's r²SCAN with all electrons in 11 small molecules, the gradients at In, Ga and Zn were on average 10 to 12% too small with the usual potentials, and 2 to 4% with semicore ones, which free the next s and p shells. With either they were about 4% too small at O, and 3% too large at H. In four cells of amorphous InGaZnO₄, semicore potentials raised In's by 10%, Ga's by 9% and Zn's by 4%. No value here is corrected for that. In five defects' cells with the usual potentials, a cutoff of 600 eV or four k-points moved an element's in r²SCAN by under 1% on average. No larger cell was tried, and no second code has repeated a film.", "lab_check": "Against seven measured couplings of Zn, Ga and O in crystalline oxides and hydroxides, r²SCAN's median miss was 20%, which misses our bar of 15%, LAK's 20% and HSE06's 18%. r²SCAN's were 20 to 26% too small at three Ga, 43% at the one Zn, and up to 17% too large at three O. With semicore potentials, which we tried afterwards, its median miss was 18%. We found none at In or H, or in a film.", "series": "Quadrupole couplings: added H atoms in amorphous In–Ga–Zn oxide (In:Ga:Zn = 2:2:1)", "cell": {"name": "cell 6, site 107", "atoms_with_no_defect": "In28 Ga28 Zn14 O98", "side_Å": 13.03, "film's_density_g/cm³": 5.88}, "charge": "−1", "hydrogen_is": "a hydroxyl", "atoms_within_4_Å_of_the_defect_or_described_below,_by_their_numbers_in_this_cell,_xyz_in_Å": "H 168: 0.00 0.00 0.00; O 154: 0.28 0.22 -0.93; O 142: -0.71 0.03 1.45; Zn 66: -2.15 0.54 -0.64; Zn 58: 1.48 1.69 -0.86; Ga 53: -0.10 -0.97 -2.47; Zn 62: 0.84 -0.39 2.50; Ga 28: -0.83 1.89 1.74; O 107: 0.16 -2.45 -1.27; O 143: 0.74 2.58 0.84; Ga 29: 1.49 -2.40 0.06; Ga 46: -1.55 -1.93 1.40; O 73: 0.29 -2.40 1.53; O 163: -2.09 2.17 0.29; O 71: -2.82 -1.18 0.11; O 139: -1.92 -0.44 -2.35; O 126: 2.71 0.37 2.12; O 132: 3.33 0.84 -1.11; O 131: 1.23 -0.09 -3.45; In 7: 3.62 -0.94 0.25; O 76: 0.45 1.55 3.38", "about_this_form": ["This form is a minimum in r²SCAN, but not in HSE06. Relaxing it in HSE06 in our DFT code led to another structure, with a move of 0.7 Å. All values here, HSE06's included, are at r²SCAN's structure.", "A wider search in r²SCAN has since found a lower form at this site and charge.", "Its H is bonded as at charge +1, and metals nearby trap the two further electrons. Except in Ga-rich films with no In, such forms nearly always lie over their site's form at +1 in HSE06, even with the Fermi level at the conduction edge."], "nuclei": [{"nucleus": "²H of atom 168", "is": "a hydroxyl's H", "neighbours_(and_how_many_O_each_metal_has)": "nearest O at 0.995 and 1.62 Å; its O has Zn at 1.91 Å (4 O), Ga at 1.98 Å (5 O), Zn at 2.46 Å (5 O)", "C_Q_MHz": {"r²SCAN": 0.196, "LAK": 0.193, "HSE06": 0.197}, "η": {"r²SCAN": 0.07, "LAK": 0.07, "HSE06": 0.07}}, {"nucleus": "¹⁷O of atom 154", "is": "a hydroxyl's O", "neighbours_(and_how_many_O_each_metal_has)": "Zn at 1.91 Å (4 O), Ga at 1.98 Å (5 O), Zn at 2.46 Å (5 O); H at 0.995 Å", "from_the_defect_Å": 1.0, "in_the_perfect_film": "Ga at 1.81 Å (4 O), Zn at 2.03 Å (6 O), In at 2.07 Å (6 O), Zn at 2.44 Å (5 O)", "moved_from_there_Å": 2.2, "in_the_perfect_film_in_r²SCAN": {"C_Q_MHz": 2.93, "η": 0.85}, "C_Q_MHz": {"r²SCAN": 5.03, "LAK": -5.07, "HSE06": 5.15}, "η": {"r²SCAN": 0.9, "LAK": 0.98, "HSE06": 0.88}}, {"nucleus": "¹¹⁵In of atom 7", "is": "a metal with a share of the trapped electrons", "neighbours": "O at 2.13, 2.21, 2.25, 2.37 and 2.45 Å; nearest metal Ga at 2.59 Å", "from_the_defect_Å": 3.74, "in_the_perfect_film": "O at 2.06, 2.07, 2.14, 2.15, 2.37 and 2.45 Å; nearest metal Ga at 2.97 Å", "moved_from_there_Å": 0.29, "s_electrons_gained_in_r²SCAN": 0.1, "in_the_perfect_film_in_r²SCAN": {"C_Q_MHz": 341, "η": 0.42}, "C_Q_MHz": {"r²SCAN": 287, "LAK": 293, "HSE06": 306}, "η": {"r²SCAN": 0.65, "LAK": 0.72, "HSE06": 0.69}}, {"nucleus": "⁷¹Ga of atom 29", "is": "a metal with a share of the trapped electrons", "neighbours": "O at 1.89, 1.90 and 1.90 Å; nearest metal In at 2.59 Å", "from_the_defect_Å": 2.83, "in_the_perfect_film": "O at 1.81, 1.85, 1.86 and 1.88 Å; nearest metal Ga at 2.97 Å", "moved_from_there_Å": 0.24, "s_electrons_gained_in_r²SCAN": 0.1, "in_the_perfect_film_in_r²SCAN": {"C_Q_MHz": 14.0, "η": 0.9}, "C_Q_MHz": {"r²SCAN": -14.9, "LAK": -16.7, "HSE06": -15.9}, "η": {"r²SCAN": 0.31, "LAK": 0.31, "HSE06": 0.33}}], "other_atoms_within_4_Å": {"columns": "the atom (and its neighbours), its distance from the defect in Å, C_Q in MHz in the perfect film in r²SCAN, the same here in r²SCAN, LAK and HSE06, and η here in r²SCAN", "rows": ["O 142 (Ga2Zn, was Ga2Zn2) 1.62 4.23 -3.59 -3.45 -3.74 0.98", "Zn 66 (5 O) 2.30 31.1 -33.3 -33.7 -34.6 0.84", "Zn 58 (4 O, was 5 O) 2.41 -16.5 -23.7 -23.8 -24.5 0.79", "Ga 53 (5 O, was 4 O) 2.66 12.6 -10.8 -11.0 -11.4 0.45", "Zn 62 (5 O, was 6 O) 2.67 15.5 -28.2 -28.6 -29.1 0.79", "Ga 28 (5 O) 2.70 20.1 -20.9 -21.2 -22.1 0.93", "O 107 (Ga3) 2.76 4.67 4.74 4.43 4.92 0.20", "O 143 (In2GaZn) 2.81 2.14 -1.60 -1.49 -1.74 0.44", "Ga 46 (5 O) 2.84 13.7 11.1 11.1 11.6 0.79", "O 73 (InGa2Zn) 2.87 4.63 4.39 4.17 4.54 0.49", "O 163 (InGaZn, was In2GaZn) 3.03 4.16 4.22 3.80 4.46 0.75", "O 71 (Ga2Zn2) 3.06 -3.30 -3.24 -3.09 -3.40 0.66", "O 139 (InGa2Zn) 3.06 2.42 2.76 2.64 2.86 0.85", "O 126 (In3Zn) 3.46 -5.06 -3.33 -3.13 -3.60 0.84", "O 132 (In2GaZn) 3.61 -1.99 -1.84 -1.74 -1.98 0.44", "O 131 (InGaZn, was InGaZn2) 3.66 -3.71 5.94 5.56 6.13 0.18", "O 76 (InGa2Zn) 3.74 3.08 -3.37 -3.14 -3.56 0.54"]}, "run_times": ["r²SCAN ground state, with core levels and field gradients, in VASP, 2 runs (168 to 169 atoms): 792 to 877 s each on 16 vCPUs (Intel Xeon).", "LAK ground state, with core levels and field gradients, in VASP (169 atoms): 703 s on 16 vCPUs (AMD EPYC).", "HSE06 ground state, with core levels and field gradients, in VASP (169 atoms): 4,868 s on 16 vCPUs (AMD EPYC)."]}